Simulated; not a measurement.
{"material": "amorphous HfO₂ on monolayer WSe₂", "family": "amorphous insulators on monolayer channels", "design": {"channel": "WSe2", "host": "Hf", "guest": "Hf", "share": 0.4, "nitrogen": 0}, "what": "one periodic stack of amorphous HfO₂ and monolayer WSe₂, with two interfaces", "formula": "Hf39W12H8O82Se24", "method": "A stack is periodic, with one perfect trigonal prismatic sheet of 12 formula units between the two faces of a film of the insulator. The film was melted and quenched alone by the learned potential PET-MAD, with every mass set to 25 u, and four hydrogens on each face, which extra anions balance (two H₂O in an oxide). Restraints kept it within 21 Å, the anions apart, and each hydrogen on an anion near its face. That potential, with D3's dispersion, laid the sheet on the film and set the stack's height. Then r²SCAN+rVV10 relaxed its atoms for up to about eight steps at Γ, and r²SCAN at one other k-point lined up the sheet and the film's middle by the potentials at their atoms. The insulator's edges are medians over 6 cells of the glass alone, which PET-MAD quenched and r²SCAN relaxed. They are from PBE0 with 1/ε∞ of exact exchange, in one snapshot of PET-MAD's zero-point and 300 K vibrations. The sheet is cut from the 2H crystal, as r²SCAN+rVV10 relaxes that. Its edges are the free sheet's in HSE06, each moved as spin–orbit coupling moves r²SCAN's. The code is our DFT code, but for the crystal, the spin–orbit shifts and the glass's ε∞, which are VASP's.", "check_against_measurements": {"summary": "This method failed its check, against 20 barriers for holes by photoemission on MoS₂ and WS₂ of one or more layers. A change of insulator was 1.31 eV off (root mean square), where 0.5 was allowed and predicting no change gives 1.28. The values were 1.0 eV off, and the worst, one each of TiO₂ and ZnO, 2.5 eV. Three changes of channel on silica were 0.95 eV off, against 0.57. Six conduction edges by internal photoemission were from 0.4 eV too low to 1.4 eV too high. These figures are from before hydrogen was tethered to the anions in the melt. The channel's gap, which the barrier for electrons subtracts, is unchecked, as are the density, the permittivity and the bonds.", "properties": {}}, "caveats": ["The barriers rest on the dipoles of the film's faces, which the potential and the assumed amount of hydrogen set, and the standard errors leave that out. The potential feels no long-range field, and nothing keeps a film unpolarised. So a stack's barriers are for the film's middle, between faces whose own can differ by 2 eV. An insulator that is grown on a sheet may meet it quite differently, and its screening of the sheet's gap isn't included.", "A stack has a gap if r²SCAN gives it over 0.3 eV at its one k-point. The others are averaged in, and the mean is unsound if they are the majority.", "By our own rule, a cell is partly crystallised if its cations' strongest Bragg peak is over half a perfect crystal's. Glassy ones have 0.15 to 0.4 of it, and some lie between.", "The hybrid's gaps of these glasses can miss those of real films by about 2 eV either way. Silica's is 9.9 eV against a measured 8.9 (Afanas'ev and Stesmans, 2000).", "The quick quench leaves defects in some films, such as molecules of water, or silicon with under four anions."], "this_stack": {"electron_barrier_ev": 1.476, "hole_barrier_ev": 2.995, "r2scan_gap_at_one_k_point_ev": 2.257}, "mean_of_all_stacks": {"electron_barrier_ev": 1.555, "hole_barrier_ev": 2.914, "percent_with_a_gap": 100.0}, "partly_crystallised": false, "strongest_bragg_peak_of_the_cations": 0.328, "closest_pair_across_without_hydrogen": {"atoms": "Se–O", "angstrom": 3.0}, "hydrogens_on_no_anion": 0, "quench_ps": 13.8, "structure_from_learned_potential": {"lattice_angstrom": [[11.424, 0.0, 0.0], [-5.712, 9.894, 0.0], [0.0, 0.0, 23.941]], "sites_fractional": [["W", 0.1963, 0.6826, 0.0611], ["Se", 0.8608, 0.3474, 0.9926], ["Se", 0.8615, 0.3482, 0.1306], ["W", 0.3618, 0.0151, 0.0603], ["Se", 0.029, 0.68, 0.9915], ["Se", 0.0287, 0.6825, 0.1301], ["W", 0.1952, 0.181, 0.0601], ["Se", 0.8633, 0.8484, 0.9896], ["Se", 0.862, 0.8483, 0.1291], ["W", 0.3641, 0.5161, 0.061], ["Se", 0.029, 0.1832, 0.9908], ["Se", 0.0284, 0.1804, 0.1296], ["W", 0.5296, 0.8503, 0.0593], ["Se", 0.1975, 0.5155, 0.993], ["Se", 0.1967, 0.5155, 0.1305], ["W", 0.5283, 0.3482, 0.0607], ["Se", 0.1956, 0.0151, 0.9903], ["Se", 0.1948, 0.0147, 0.1297], ["W", 0.6962, 0.6823, 0.0591], ["Se", 0.3625, 0.349, 0.9912], ["Se", 0.3614, 0.3477, 0.1298], ["W", 0.862, 0.015, 0.0596], ["Se", 0.5283, 0.6816, 0.9901], ["Se", 0.532, 0.6856, 0.128], ["W", 0.6941, 0.181, 0.0612], ["Se", 0.3612, 0.8482, 0.9904], ["Se", 0.3635, 0.8495, 0.1298], ["W", 0.8611, 0.5148, 0.061], ["Se", 0.5287, 0.1819, 0.9911], ["Se", 0.5273, 0.1813, 0.1304], ["W", 0.0292, 0.8485, 0.0599], ["Se", 0.6951, 0.5136, 0.9906], ["Se", 0.6943, 0.5164, 0.1297], ["W", 0.0285, 0.348, 0.0613], ["Se", 0.696, 0.017, 0.9902], ["Se", 0.6958, 0.0144, 0.1298], ["O", 0.684, 0.7182, 0.8619], ["O", 0.1998, 0.7077, 0.5188], ["O", 0.7065, 0.4781, 0.5122], ["O", 0.7624, 0.245, 0.5448], ["O", 0.226, 0.9674, 0.5324], ["Hf", 0.2303, 0.6518, 0.5996], ["Hf", 0.0509, 0.2836, 0.3285], ["Hf", 0.7777, 0.4965, 0.3416], ["O", 0.9669, 0.4657, 0.4656], ["O", 0.676, 0.9597, 0.8155], ["O", 0.9107, 0.9063, 0.4067], ["Hf", 0.1234, 0.3805, 0.7026], ["O", 0.9146, 0.1823, 0.3902], ["O", 0.0957, 0.8711, 0.4383], ["O", 0.9237, 0.3368, 0.6813], ["Hf", 0.639, 0.8953, 0.6423], ["O", 0.07, 0.2012, 0.6491], ["O", 0.6054, 0.4339, 0.8378], ["Hf", 0.869, 0.7621, 0.8427], ["O", 0.131, 0.4847, 0.3055], ["O", 0.5712, 0.1507, 0.7906], ["O", 0.4866, 0.2357, 0.5677], ["O", 0.5745, 0.0284, 0.3338], ["Hf", 0.8903, 0.7656, 0.4689], ["O", 0.1904, 0.2675, 0.7416], ["O", 0.435, 0.7302, 0.6298], ["O", 0.0387, 0.4276, 0.8915], ["O", 0.9444, 0.1516, 0.7883], ["Hf", 0.264, 0.376, 0.5593], ["O", 0.2422, 0.8361, 0.6152], ["O", 0.1657, 0.3939, 0.4131], ["O", 0.3457, 0.7298, 0.3164], ["O", 0.3541, 0.3351, 0.6368], ["O", 0.1454, 0.6149, 0.6829], ["Hf", 0.7536, 0.2129, 0.6342], ["Hf", 0.0388, 0.2184, 0.468], ["O", 0.1422, 0.8639, 0.3233], ["O", 0.9067, 0.6147, 0.8538], ["O", 0.5692, 0.029, 0.6075], ["Hf", 0.866, 0.4599, 0.5325], ["Hf", 0.5072, 0.1513, 0.3752], ["Hf", 0.3256, 0.3358, 0.3964], ["O", 0.4275, 0.5488, 0.3691], ["Hf", 0.6541, 0.3591, 0.7764], ["O", 0.7154, 0.0526, 0.6997], ["O", 0.7626, 0.4062, 0.6209], ["O", 0.6438, 0.8177, 0.3622], ["O", 0.3231, 0.536, 0.7224], ["O", 0.4362, 0.5592, 0.2348], ["Hf", 0.4751, 0.8372, 0.3816], ["O", 0.6195, 0.8553, 0.5527], ["O", 0.5582, 0.2056, 0.4521], ["O", 0.8023, 0.0727, 0.5977], ["O", 0.0195, 0.537, 0.5914], ["O", 0.1542, 0.7004, 0.8128], ["O", 0.3315, 0.1566, 0.368], ["O", 0.3057, 0.5726, 0.5319], ["Hf", 0.7625, 0.131, 0.7769], ["O", 0.8104, 0.7727, 0.7655], ["Hf", 0.4138, 0.073, 0.7373], ["Hf", 0.964, 0.0431, 0.5916], ["O", 0.1153, 0.1725, 0.5391], ["O", 0.4123, 0.7111, 0.4471], ["O", 0.4501, 0.967, 0.5137], ["O", 0.3665, 0.8827, 0.7358], ["Hf", 0.7917, 0.9871, 0.406], ["Hf", 0.5308, 0.34, 0.4921], ["O", 0.9239, 0.2213, 0.2655], ["O", 0.1738, 0.6867, 0.4089], ["O", 0.6768, 0.5784, 0.3116], ["Hf", 0.281, 0.6844, 0.7555], ["O", 0.5332, 0.418, 0.409], ["Hf", 0.5455, 0.331, 0.6471], ["Hf", 0.5135, 0.6832, 0.514], ["Hf", 0.3288, 0.5423, 0.3002], ["O", 0.5982, 0.7399, 0.7067], ["Hf", 0.6287, 0.6304, 0.3835], ["Hf", 0.6615, 0.0427, 0.5219], ["O", 0.8187, 0.3316, 0.8014], ["O", 0.2308, 0.0688, 0.755], ["O", 0.6627, 0.2999, 0.3359], ["O", 0.6167, 0.2169, 0.6866], ["Hf", 0.3888, 0.0226, 0.5835], ["Hf", 0.2617, 0.8661, 0.4691], ["O", 0.2028, 0.2579, 0.8655], ["O", 0.031, 0.0765, 0.3165], ["O", 0.9522, 0.6777, 0.5254], ["O", 0.382, 0.9457, 0.4003], ["Hf", 0.9854, 0.4989, 0.8295], ["O", 0.9372, 0.7054, 0.6484], ["Hf", 0.4434, 0.5634, 0.6582], ["O", 0.0174, 0.9489, 0.846], ["O", 0.9534, 0.5721, 0.3079], ["Hf", 0.1184, 0.9935, 0.3721], ["O", 0.8519, 0.0621, 0.4875], ["Hf", 0.2177, 0.1595, 0.6794], ["O", 0.1454, 0.1614, 0.4194], ["Hf", 0.0632, 0.8264, 0.5831], ["O", 0.4224, 0.7034, 0.8087], ["O", 0.6107, 0.5341, 0.6642], ["O", 0.368, 0.1103, 0.6574], ["O", 0.8015, 0.8615, 0.6398], ["O", 0.8048, 0.5209, 0.7302], ["O", 0.6743, 0.7086, 0.4663], ["O", 0.6252, 0.973, 0.4404], ["O", 0.8067, 0.6181, 0.4073], ["Hf", 0.1426, 0.6912, 0.3292], ["Hf", 0.1025, 0.1279, 0.8064], ["Hf", 0.9379, 0.5273, 0.6704], ["O", 0.3552, 0.3584, 0.4857], ["O", 0.4824, 0.5387, 0.5709], ["O", 0.0973, 0.3726, 0.5198], ["Hf", 0.7776, 0.7043, 0.6878], ["O", 0.4846, 0.3051, 0.7307], ["Hf", 0.6123, 0.7743, 0.7971], ["O", 0.1005, 0.4783, 0.7717], ["O", 0.0905, 0.9886, 0.6333], ["O", 0.2482, 0.3364, 0.3166], ["O", 0.2287, 0.4702, 0.6271], ["Hf", 0.1677, 0.5442, 0.4659], ["O", 0.9431, 0.8899, 0.5394], ["H", 0.5187, 0.5557, 0.2362], ["H", 0.6452, 0.0713, 0.3066], ["H", 0.9078, 0.2758, 0.2395], ["H", 0.0028, 0.0436, 0.279], ["H", 0.618, 0.5126, 0.8579], ["H", 0.1649, 0.7838, 0.8271], ["H", 0.2856, 0.3391, 0.8561], ["H", 0.0877, 0.3802, 0.8855]]}, "structure_after_r2scan": {"lattice_angstrom": [[11.424, 0.0, 0.0], [-5.712, 9.894, 0.0], [0.0, 0.0, 23.941]], "sites_fractional": [["W", 0.2229, 0.7311, 0.0623], ["Se", 0.8888, 0.3987, 0.9933], ["Se", 0.8889, 0.3976, 0.1323], ["W", 0.389, 0.0646, 0.0616], ["Se", 0.0558, 0.7306, 0.9925], ["Se", 0.0565, 0.732, 0.1321], ["W", 0.2224, 0.2304, 0.0613], ["Se", 0.8895, 0.8977, 0.9918], ["Se", 0.8892, 0.8977, 0.1314], ["W", 0.3902, 0.5653, 0.0619], ["Se", 0.0553, 0.2315, 0.9926], ["Se", 0.0566, 0.2306, 0.1316], ["W", 0.5565, 0.8984, 0.0612], ["Se", 0.2227, 0.5645, 0.9926], ["Se", 0.2239, 0.5648, 0.1323], ["W", 0.556, 0.3976, 0.0614], ["Se", 0.2224, 0.064, 0.9915], ["Se", 0.2227, 0.0648, 0.1315], ["W", 0.7223, 0.7314, 0.0614], ["Se", 0.3893, 0.3983, 0.9916], ["Se", 0.3888, 0.3966, 0.1307], ["W", 0.8891, 0.0646, 0.0618], ["Se", 0.5558, 0.7314, 0.9914], ["Se", 0.5569, 0.733, 0.131], ["W", 0.7222, 0.231, 0.0622], ["Se", 0.3885, 0.8973, 0.9919], ["Se", 0.3902, 0.8985, 0.1315], ["W", 0.8889, 0.565, 0.0627], ["Se", 0.5562, 0.2309, 0.9918], ["Se", 0.5553, 0.2312, 0.1316], ["W", 0.0564, 0.8981, 0.0619], ["Se", 0.7234, 0.5648, 0.992], ["Se", 0.7211, 0.5646, 0.1318], ["W", 0.0561, 0.3982, 0.0624], ["Se", 0.7233, 0.0657, 0.9917], ["Se", 0.7224, 0.064, 0.1316], ["O", 0.6839, 0.7043, 0.8615], ["O", 0.19, 0.696, 0.5187], ["O", 0.6955, 0.4629, 0.5124], ["O", 0.7542, 0.2305, 0.5437], ["O", 0.2188, 0.9543, 0.5322], ["Hf", 0.223, 0.6396, 0.5997], ["Hf", 0.0439, 0.2747, 0.3273], ["Hf", 0.7701, 0.4857, 0.3409], ["O", 0.9561, 0.4509, 0.4653], ["O", 0.6668, 0.9428, 0.8143], ["O", 0.9015, 0.8945, 0.4042], ["Hf", 0.1155, 0.3653, 0.7008], ["O", 0.9077, 0.1722, 0.3891], ["O", 0.0886, 0.8621, 0.4377], ["O", 0.9171, 0.3225, 0.6792], ["Hf", 0.6317, 0.8808, 0.6415], ["O", 0.0655, 0.19, 0.6457], ["O", 0.5951, 0.4163, 0.8399], ["Hf", 0.8654, 0.7417, 0.8404], ["O", 0.1239, 0.4757, 0.3046], ["O", 0.565, 0.1366, 0.7895], ["O", 0.4779, 0.2227, 0.5671], ["O", 0.5697, 0.0174, 0.3339], ["Hf", 0.8838, 0.7558, 0.4674], ["O", 0.1772, 0.2489, 0.74], ["O", 0.4265, 0.7168, 0.6297], ["O", 0.036, 0.3921, 0.8905], ["O", 0.9345, 0.1325, 0.7876], ["Hf", 0.2513, 0.3603, 0.559], ["O", 0.2353, 0.8237, 0.6148], ["O", 0.1573, 0.3834, 0.4124], ["O", 0.3373, 0.7196, 0.3161], ["O", 0.3464, 0.3207, 0.6371], ["O", 0.1387, 0.6023, 0.6828], ["Hf", 0.7459, 0.1975, 0.6331], ["Hf", 0.0299, 0.2063, 0.4666], ["O", 0.1352, 0.8538, 0.323], ["O", 0.901, 0.592, 0.8503], ["O", 0.5611, 0.0131, 0.6064], ["Hf", 0.8561, 0.447, 0.5324], ["Hf", 0.4963, 0.1378, 0.374], ["Hf", 0.3177, 0.3265, 0.3949], ["O", 0.4195, 0.5408, 0.3681], ["Hf", 0.6504, 0.3465, 0.7787], ["O", 0.7093, 0.0379, 0.6985], ["O", 0.7556, 0.3916, 0.6203], ["O", 0.6354, 0.8068, 0.3612], ["O", 0.3136, 0.5188, 0.7214], ["O", 0.4439, 0.5678, 0.2364], ["Hf", 0.4673, 0.8251, 0.3806], ["O", 0.6092, 0.8393, 0.5517], ["O", 0.543, 0.1926, 0.451], ["O", 0.7945, 0.0577, 0.5961], ["O", 0.0118, 0.5283, 0.5909], ["O", 0.1606, 0.6754, 0.8225], ["O", 0.3236, 0.1473, 0.3665], ["O", 0.2948, 0.5589, 0.5313], ["Hf", 0.7537, 0.1142, 0.7762], ["O", 0.8017, 0.7528, 0.764], ["Hf", 0.4072, 0.0579, 0.7369], ["Hf", 0.9563, 0.028, 0.5904], ["O", 0.1057, 0.1581, 0.5369], ["O", 0.4003, 0.7004, 0.4469], ["O", 0.442, 0.9546, 0.5127], ["O", 0.3567, 0.8659, 0.7372], ["Hf", 0.7834, 0.9771, 0.4042], ["Hf", 0.5193, 0.3278, 0.4918], ["O", 0.9131, 0.2156, 0.266], ["O", 0.1611, 0.673, 0.4083], ["O", 0.6708, 0.569, 0.3107], ["Hf", 0.2741, 0.6669, 0.7572], ["O", 0.5245, 0.4113, 0.4096], ["Hf", 0.5401, 0.3176, 0.6471], ["Hf", 0.5028, 0.6686, 0.5126], ["Hf", 0.3227, 0.5339, 0.2987], ["O", 0.5916, 0.7243, 0.7052], ["Hf", 0.6212, 0.6198, 0.3823], ["Hf", 0.6535, 0.0279, 0.5209], ["O", 0.8133, 0.3156, 0.8007], ["O", 0.2269, 0.058, 0.7546], ["O", 0.6518, 0.2893, 0.3365], ["O", 0.6059, 0.1964, 0.6841], ["Hf", 0.382, 0.0104, 0.5829], ["Hf", 0.2539, 0.8538, 0.4684], ["O", 0.1787, 0.2382, 0.8673], ["O", 0.0241, 0.0678, 0.3147], ["O", 0.9422, 0.6636, 0.5234], ["O", 0.3734, 0.933, 0.3993], ["Hf", 0.9837, 0.4747, 0.8328], ["O", 0.9291, 0.6905, 0.6475], ["Hf", 0.4354, 0.5492, 0.6572], ["O", 0.0102, 0.9296, 0.8422], ["O", 0.9457, 0.5613, 0.3077], ["Hf", 0.1098, 0.9829, 0.3706], ["O", 0.8433, 0.048, 0.4859], ["Hf", 0.2094, 0.1437, 0.6783], ["O", 0.1376, 0.1514, 0.4179], ["Hf", 0.0552, 0.8094, 0.5819], ["O", 0.4206, 0.6845, 0.8063], ["O", 0.603, 0.5206, 0.661], ["O", 0.3599, 0.0961, 0.6572], ["O", 0.7945, 0.848, 0.6385], ["O", 0.7912, 0.5034, 0.7279], ["O", 0.6661, 0.699, 0.4649], ["O", 0.6167, 0.9606, 0.4395], ["O", 0.7986, 0.6055, 0.4069], ["Hf", 0.1356, 0.6804, 0.3282], ["Hf", 0.0943, 0.1119, 0.8058], ["Hf", 0.9308, 0.5132, 0.6706], ["O", 0.344, 0.3473, 0.4851], ["O", 0.4712, 0.5248, 0.5697], ["O", 0.0868, 0.359, 0.5194], ["Hf", 0.769, 0.6886, 0.6858], ["O", 0.4847, 0.2943, 0.7306], ["Hf", 0.6109, 0.7587, 0.7966], ["O", 0.0893, 0.4626, 0.7695], ["O", 0.082, 0.973, 0.6322], ["O", 0.2418, 0.3284, 0.3154], ["O", 0.2203, 0.4574, 0.6262], ["Hf", 0.1574, 0.532, 0.4653], ["O", 0.9367, 0.8765, 0.5382], ["H", 0.528, 0.5675, 0.2403], ["H", 0.6363, 0.058, 0.3047], ["H", 0.9009, 0.272, 0.2396], ["H", 0.9966, 0.0347, 0.2772], ["H", 0.6106, 0.4937, 0.8617], ["H", 0.179, 0.7544, 0.8435], ["H", 0.2715, 0.3049, 0.8742], ["H", 0.0836, 0.3427, 0.8837]]}, "definitions": "The barrier for holes is the channel's valence edge less the insulator's, and that for electrons is the insulator's conduction edge less the channel's. By our own rule, the glass's valence edge passes over one filled level for every 20 anions, which in oxides usually puts it 0.2 to 0.7 eV under the highest, and with nitrogen can put it further. Its conduction edge passes over up to as many empty levels that are spread over fewer than ten atoms.", "run_times": ["r²SCAN and HSE06 on the channel in our DFT code, 2 runs (3 to 12 atoms): 24 to 45 s each on 16 vCPUs (AMD EPYC, Intel Xeon).", "melt, quench and vibrations of the glass with PET-MAD, 6 runs (99 atoms): 858 to 1,550 s each on 4 vCPUs (AMD EPYC, Intel Xeon).", "r²SCAN relaxation of the glass in our DFT code, 6 runs (99 atoms): 121 to 575 s each on 16 vCPUs (AMD EPYC, Intel Xeon).", "levels of the glass in our DFT code, once with HSE06 and twice with dielectric-dependent PBE0, 6 runs (99 atoms): 457 to 883 s each on 16 vCPUs (AMD EPYC, Intel Xeon).", "melt and quench of the film with PET-MAD, 16 runs (129 atoms): 1,407 to 2,046 s each on 4 vCPUs (AMD EPYC, Intel Xeon).", "relaxation of the sheet on the film with PET-MAD and D3, 16 runs (165 atoms): 352 to 694 s each on 4 vCPUs (AMD EPYC, Intel Xeon).", "r²SCAN+rVV10 relaxation of the stack in our DFT code, 16 runs (165 atoms): 98 to 439 s each on 16 vCPUs (AMD EPYC, Intel Xeon)."]}